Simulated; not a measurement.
{"formula": "K2Se", "space_group": "Fm-3m", "property": "the band gap in LAK, TASK, mTASK or HLE17, semilocal stand-ins for a hybrid", "method": {"name": "a meta-GGA made for gaps, starting from the crystal as relaxed in r²SCAN+rVV10", "program": "VASP 6.6.1", "settings": {"functional": "LAK"}, "run_in": "LAK", "in_general": "Each meta-GGA is self-consistent on the ground state's structure and magnetic order, without spin–orbit coupling. In our tests against measured gaps, mean errors for s–p semiconductors and wide-gap insulators were: TASK +0.1 and −0.5 eV, mTASK +0.4 and +0.5, LAK −0.2 and −2.4, HLE17 −0.3 and −1.7, and r²SCAN −0.6 and −2.5. All were low for oxides with empty d shells, and TASK averaged −0.7 in oxides and fluorides. VASP gives the levels, and our own scripts find the band edges. Any check in GPAW calls Libxc through a wrapper of our own for LAK and HLE17, and makes some of its PAW files afresh."}, "structure": {"cell": {"a": 7.628}, "sites": [["K", "8c", 0.25, 0.25, 0.25], ["Se", "4a", 0, 0, 0]], "relaxed_in": "r²SCAN+rVV10", "starting_structure": "a measured one from the Crystallography Open Database"}, "values": {"band_gap_in_LAK_in_eV": 2.56, "excess_of_the_least_direct_gap_over_the_band_gap_in_LAK_in_eV": 0.14}, "notes_on_the_results": {"notes": ["Band gap in LAK, by VASP, on the structure that r²SCAN+rVV10 gave: 2.56 eV, indirect, from X to Γ. The least direct gap is 2.71 eV, at Γ.", "Band gap in r²SCAN+rVV10 itself, by our DFT code in the ground state: 2.49 eV, indirect, from X to Γ."]}, "run_times": {"this_calculation": ["VASP, LAK ground state and band-edge search (3 atoms, 5×5×5 k-mesh): 50 s on 16 vCPUs (AMD EPYC)."]}}